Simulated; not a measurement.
{"formula": "FeTi2O2(PO4)2", "space_group": "P2_1/c", "property": "lattice thermal conductivity", "of": {"temperature_K": 600}, "method": {"name": "the phonons' Boltzmann equation with three-phonon, four-phonon and isotope scattering but none by spins, and wave-like tunnelling between branches, on forces from r²SCAN+U", "program": "The DFT code, phono3py 4.13 and FourPhonon 1.3, with our own scripts for the force constants", "known_error": "In our test of r²SCAN near 300 K on 7 crystals with such strongly damped phonons, it was typically a factor of 1.4 from the measured value, and mostly too low. None of those was a metal or a magnet, or held hydrogen."}, "notes": ["The crystal is taken as perfectly ordered, and any mixing of its elements on one kind of site, as in a solid solution, would usually lower the conductivity, and greatly if their masses differ widely.", "The conductivity is a mean over directions, for the perfect lattice as it is at 0 K, whether or not that survives to this temperature.", "The force constants were fitted to the forces in 70 randomly displaced supercells, with Born charges found by perturbation theory with PBEsol+U, on the crystal as relaxed in that, with a U of 3.5 eV on Fe.", "The forces are those of the ferromagnetic state that was calculated, at 0 K. Heat that the spins carry is left out, and so is their scattering of phonons. That scattering would lower the lattice's part, above all where the spins are disordered. In our test at 300 K, MnF₂, MnO and MnTe, and NiO and Fe₂O₃ with a U, came out at 0.7 to 1.4 times their measured conductivities, but Cr₂O₃ at 3.4 times.", "The strongest bonds set the cubic forces' share, which says little of a loosely held atom.", "The carriers' medians are weighted by the heat that each mode carries, and that of the free path needn't be the product of the other two. These medians follow whichever modes still carry the heat, so more scattering can raise them.", "Branches are counted from the lowest at each wavevector.", "The phonons' mesh has 125 wavevectors, and a listed mode's share of the heat is that of all its equivalent wavevectors together. The modes nearest Γ also stand for the longer waves that the mesh misses, so their shares, and those of the lowest frequencies, depend on the mesh. The four-phonon rates are sampled at random, so the lifetime and share of a mode that is scattered mostly that way can be far off.", "Tunnelling between branches is in the conductivity, and is left out of the shares of the heat and of the medians.", "An element's sites are numbered in the order in which the structure lists them.", "The heat capacity and the diffusivity too are the vibrations' alone.", "Wavevectors q are in the reciprocal axes of the conventional cell.", "The remaining notes are on the crystal's structure and ground state.", "In our tests on oxides, the gap in r²SCAN with a U missed measured ones by 0.5 eV on average, and was about as often too wide as too narrow.", "r²SCAN+U can choose the wrong magnetic order, or give one to a crystal that really has none."], "caution": "Some of these results are doubtful; see the notes after them.", "structure": {"cell": {"a": 7.379, "b": 7.393, "c": 7.354, "beta": 119.22}, "sites": [["Fe", "2a", 0, 0, 0], ["Ti", "4e", 0.2668, 0.2239, 0.7911], ["P", "4e", 0.2475, 0.623, 0.9981], ["O", "4e", 0.0583, 0.7495, 0.9068], ["O", "4e", 0.2277, 0.0036, 0.3226], ["O", "4e", 0.2348, 0.1629, 1.0031], ["O", "4e", 0.2562, 0.5106, 0.1769], ["O", "4e", 0.441, 0.7409, 0.0778]], "relaxed_in": "r²SCAN+U (U = 2.5 eV on Fe and 1.4 eV on Ti)", "starting_structure": "a calculated one from the Materials Project"}, "values": {"conductivity_W_per_m_K": 2.3, "conductivity_by_axis_W_per_m_K": {"a": 2.3, "b": 2.4, "c": 2.0}, "principal_conductivities_W_per_m_K": [2.0, 2.4, 2.6], "isotopically_pure_conductivity_W_per_m_K": 2.3, "conductivity_in_100_nm_grains_W_per_m_K": 2.2, "conductivity_by_axis_within_one_100_nm_grain_W_per_m_K": {"a": 2.1, "b": 2.1, "c": 2.0}, "frequency_below_which_heat_is_carried_in_100_nm_grains_cm-1": {"50%": 85, "90%": 687}, "percent_of_heat_by_the_lowest_three_branches_in_100_nm_grains": 54, "lattice_thermal_diffusivity_mm2_per_s": 0.75, "isochoric_heat_capacity_MJ_per_m3_K": 3.1, "heat_carriers": {"median_free_path_nm": 4.6, "median_speed_km_per_s": 3.4, "median_lifetime_ps": 1.4, "percent_of_heat_capacity_that_carries_half_the_heat": 1.0}, "frequency_below_which_heat_is_carried_cm-1": {"50%": 78, "90%": 674}, "percent_of_heat_by_frequency_cm-1": {"0 to 100": 59, "100 to 200": 18, "200 to 300": 6, "300 to 400": 4, "400 to 500": 2, "500 to 600": 0, "600 to 700": 2, "700 to 800": 5, "over 800": 4}, "percent_of_heat_by_branch": {"1": 18, "2": 28, "3": 13, "4": 2, "5": 2, "6": 2, "7 to 90": 35}, "modes_that_carry_the_most_heat": [{"branch": 2, "at": "q = (0, 1/5, 0)", "equivalent_wavevectors": 2, "frequency_cm-1": 39, "speed_km_per_s": 4.1, "lifetime_ps": 16, "percent_of_heat": 6.3}, {"branch": 1, "at": "q = (1/5, 0, 0)", "equivalent_wavevectors": 2, "frequency_cm-1": 38, "speed_km_per_s": 3.4, "lifetime_ps": 16, "percent_of_heat": 4.7}, {"branch": 2, "at": "q = (1/5, 0, 0)", "equivalent_wavevectors": 2, "frequency_cm-1": 46, "speed_km_per_s": 4.2, "lifetime_ps": 8.6, "percent_of_heat": 3.8}, {"branch": 3, "at": "q = (0, 1/5, 0)", "equivalent_wavevectors": 2, "frequency_cm-1": 54, "speed_km_per_s": 5.6, "lifetime_ps": 4.0, "percent_of_heat": 3.0}, {"branch": 3, "at": "q = (0, 0, 1/5)", "equivalent_wavevectors": 2, "frequency_cm-1": 70, "speed_km_per_s": 6.7, "lifetime_ps": 2.4, "percent_of_heat": 2.7}, {"branch": 2, "at": "q = (1/5, 1/5, 0)", "equivalent_wavevectors": 4, "frequency_cm-1": 51, "speed_km_per_s": 3.4, "lifetime_ps": 4.0, "percent_of_heat": 2.0}, {"branch": 2, "at": "q = (0, 0, 1/5)", "equivalent_wavevectors": 2, "frequency_cm-1": 38, "speed_km_per_s": 4.0, "lifetime_ps": 4.5, "percent_of_heat": 1.9}, {"branch": 1, "at": "q = (1/5, 1/5, −1/5)", "equivalent_wavevectors": 4, "frequency_cm-1": 47, "speed_km_per_s": 3.4, "lifetime_ps": 3.7, "percent_of_heat": 1.8}], "heat_capacity_weighted_anharmonic_linewidth_percent_of_frequency": 4.7, "cubic_forces_at_classical_thermal_displacements_percent_of_harmonic": 19, "four_phonon_percent_of_heat_carrying_phonons_scattering": 18, "tunnelling_percent_of_conductivity": 40}, "ground_state": {"method": "r²SCAN+U", "program": "dft", "energy_above_hull_meV_per_atom": 0, "magnetic_order": "ferromagnetic", "kind_of_order_is_decided_in_this_method": false}, "notes_on_the_results": {"notes": ["The direction of the lowest principal value lies 18° from c.", "The conductivity would be 15% higher without four-phonon scattering, and unchanged in the relaxation-time approximation.", "Our own correction for the longest sound waves, which phono3py's mesh samples poorly, gives 10% of the conductivity.", "The grains' walls are taken to scatter every phonon. The conductivity in grains includes 0.92 W/(m K) of tunnelling, which was calculated again with the walls' scattering added to the modes' widths. The values by axis within one grain include tunnelling.", "Tunnelling isn't calculated again for the mean values without four-phonon scattering and with one isotope of each element, but is held at 0.92 W/(m K).", "By the fitted force constants, the lowest optical mode at Γ is 110 cm⁻¹, with 91% of its kinetic energy on O (40% on O4 and 19% on O1); and the lowest mode of the waves that double the cell, at q = (1/2, 0, 1/2), is 73 cm⁻¹, with 47% of its kinetic energy on O (11% on O1 and 10% on O3), 22% on Ti, 18% on P and 12% on Fe. A mode can be low because its atoms are heavy, so these shares needn't show which atom is held most loosely.", "At 600 K its phonons are strongly damped. Heat then also shifts their frequencies, which is left out, and can change the value by a third or more.", "A separate calculation of its harmonic spectrum, by frozen waves, found no imaginary mode at its own wavevectors.", "The remaining notes are on the crystal's structure and ground state.", "The magnetic order is undecided, since the lowest states are too close to rank with confidence."]}, "run_times": {"this_property": ["Drawing of randomly displaced supercells: 4 s on 4 vCPUs (Intel Xeon).", "r²SCAN+U single point, 39 runs (spin-polarised): from 2.3 min (150 atoms, 6 k-points) to 10 min (150 atoms, 12 k-points) on 16 vCPUs, summing to 3.1 h.", "r²SCAN+U single point, 13 runs (spin-polarised): from 6 s (90 atoms, 12 k-points) to 19 s (150 atoms, 12 k-points) on one H100 GPU, summing to 2.2 min.", "r²SCAN+U single point, 22 runs (spin-polarised): from 4.1 min (90 atoms, 2×2×2 k-mesh) to 18 min (120 atoms, 6 k-points) on 4 vCPUs, summing to 2.8 h.", "PBEsol+U single point, 2 runs (30 atoms, 3×3×3 k-mesh, spin-polarised): 25 to 37 s each on 4 vCPUs (AMD EPYC).", "PBEsol+U single point (30 atoms, 5×5×5 k-mesh, spin-polarised): 28 s on 16 vCPUs (AMD EPYC).", "PBEsol+U search for the lowest filling of the orbitals (30 atoms, 8 k-points, spin-polarised, light settings): 1.9 min on 4 vCPUs (AMD EPYC).", "PBEsol+U relaxation (30 atoms, 3×3×3 k-mesh, spin-polarised, 7 steps): 19 s on 16 vCPUs (AMD EPYC).", "PBEsol+U single point with band energies, 2 runs (30 atoms, 5×5×5 k-mesh, spin-polarised): 25 s (bands at 18 k-points) and 37 s (bands at 75 k-points) on 16 vCPUs (AMD EPYC).", "PBEsol+U DFPT permittivity and Born charges with their ground state (30 atoms, 48 k-points, 4×4×4 k-mesh for the field's response in a reduced basis, spin-polarised): 3.7 min on 16 vCPUs (AMD EPYC).", "phono3py and FourPhonon, phonon Boltzmann transport with three-phonon scattering and randomly sampled four-phonon processes, after a fit of force constants to given forces (30 atoms, 125 three-phonon q-points): 11 min on 16 vCPUs (AMD EPYC).", "Together these used 65 vCPU-hours and 2.2 min of an H100."]}}